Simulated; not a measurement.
{"formula": "CsMnTiS3", "space_group": "P-1", "property": "magnetic ground state among collinear orders", "method": {"name": "r²SCAN", "program": "dft", "known_error": "On insulators without a U in our tests, it told rightly whether a magnet has a net moment or is an antiferromagnet in 124 of 135, missed measured ordered moments by 0.4 μB on average, and gave an order to 9 of 22 that really have none. Its competing phases and elements may have used any of our builds. Put on one zero, their energies agreed within 0.13 meV per atom in nine of ten, but about one magnetic run in fifty ended in another state."}, "notes": ["The moments are spins alone, and a site's is that within a sphere whose radius is about 0.4 of its atom's shortest bond.", "A label such as Mn2 counts that element's sites, in the structure's order."], "caution": "Some of these results are doubtful; see the notes after them.", "values": {"magnetic_order": "ferrimagnetic", "kind_of_order_is_decided_in_this_method": false, "net_moment_μB_per_formula_unit": 0.0, "site_moments_μB": {"Mn2": 3.74, "Mn1": -3.76, "Ti1": -0.71, "Ti2": -0.66, "Ti3": 0.7, "S1": -0.04}, "list_of_orders": [{"order": "spins opposed in all of the Mn–Mn pairs at 3.75 Å, all at 5.04 Å and half at 8.03 Å", "energy_meV_per_magnetic_atom": -3.7}, {"order": "spins opposed in none of the Mn–Mn pairs at 3.75 Å, none at 5.04 Å and all at 8.03 Å (0.5 μB on Ti)", "energy_meV_per_magnetic_atom": -0.2}, {"order": "parallel spins on Mn with Ti opposed (0.5 μB on Ti)", "energy_meV_per_magnetic_atom": 0}, {"order": "the ground state's order (spins opposed in all of the Mn–Mn pairs at 3.75 Å, half at 5.04 Å and half at 8.03 Å)", "energy_meV_per_magnetic_atom": 6.6}]}, "structure": {"cell": {"a": 7.491, "b": 8.011, "c": 10.583, "alpha": 85.6, "beta": 69.33, "gamma": 76.79}, "sites": [["Cs", "2i", 0.2456, 0.517, 0.2494], ["Cs", "2i", 0.2537, 0.4831, 0.749], ["Mn", "2i", 0.1117, 0.0666, 0.2548], ["Mn", "2i", 0.3888, 0.9283, 0.7602], ["Ti", "1a", 0, 0, 0], ["Ti", "1d", 0.5, 0, 0], ["Ti", "2i", 0.2539, 0.0027, 0.4892], ["S", "2i", 0.037, 0.7874, 0.5421], ["S", "2i", 0.0988, 0.1047, 0.7499], ["S", "2i", 0.1749, 0.2091, 0.0481], ["S", "2i", 0.3241, 0.7815, 0.9598], ["S", "2i", 0.4062, 0.8888, 0.2487], ["S", "2i", 0.4673, 0.2093, 0.4503]], "relaxed_in": "r²SCAN", "starting_structure": "a calculated one from the Alexandria database"}, "ground_state": {"method": "r²SCAN", "program": "dft", "energy_above_hull_meV_per_atom": 61}, "notes_on_the_results": {"notes": ["By their coarse meshes of k-points, the list's energies can be several meV off.", "The crystal's relaxation began in space group Cmcm with 12 atoms in the primitive cell, and didn't keep that symmetry.", "The magnetic order is undecided, since the runs disagree on how the lowest states rank. One of them has a net moment of 0.9 μB per formula unit, and the values are for another. Spins are opposed in all of the Mn1–Ti3 pairs at 3.00 Å and in all of the Mn2–Ti2 pairs at 3.07 Å. The pairs that S bridges at over 140° are Ti–S–Ti at 4.84 Å (140°) and 5.06 Å (145°), all opposed.", "This is the lowest state found from 11 collinear starts. The list's distances and energies, per Mn or Ti atom, are from rougher runs with fewer k-points, on the structure relaxed from parallel spins. With the two compared states relaxed and with the full k-points, this state lies 22 meV per Mn or Ti atom below the state whose large Mn spins are parallel. The order that is lowest in the list was relaxed too, and ended clearly higher. The list leaves out further states, from +10.6 up.", "This order ends lower than in the list, after a relaxation that strains the crystal by up to 1.0% and shifts atoms by up to 0.11 Å.", "Without a U, the gap in r²SCAN of a compound with moments on an open d shell can be several times too narrow."]}}